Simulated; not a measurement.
{"formula": "TiRh3", "space_group": "Pm-3m", "property": "sound speeds, the Debye temperature, and rough estimates of the thermal conductivity", "method": {"name": "Christoffel's equation for sound, starting from the crystal as relaxed in r²SCAN", "program": "dft", "run_in": "r²SCAN", "by_quantity": ["Debye temperature, longitudinal speed of sound, transverse speed of sound: r²SCAN, from the elastic constants"], "in_general": "The elastic constants, from strained cells in the ground state's own method, give the speeds and the Debye temperature. Cahill's model gives the conductivity of a glass, and Slack's formula a rough one for the crystal, with no scattering calculated and the anharmonicity guessed from Poisson's ratio. In our test on 51 measured crystals, with r²SCAN's elastic constants, Slack's was typically off by a factor of 2.6, either way. The ground state's own program gives the stresses. Our own scripts fit the elastic constants to them, and apply the published formulas."}, "values": {"longitudinal_sound_speed_of_a_polycrystal_in_km/s": 6.43, "shear_sound_speed_of_a_polycrystal_in_km/s": 3.63, "Debye_mean_of_the_sound_speeds_in_km/s": 4.0, "highest_sound_speed_in_any_direction_in_km/s": 6.82, "lowest_sound_speed_in_any_direction_in_km/s": 2.99, "acoustic_impedance_of_a_polycrystal_in_MRayl": 68.3, "Debye_temperature_from_the_elastic_constants_in_K": 495, "least_lattice_thermal_conductivity_at_300_K_by_Cahill's_model_in_W/(m_K)": 1.11, "lattice_thermal_conductivity_at_300_K_by_Slack's_formula_in_W/(m_K)": null}, "structure": {"cell": {"a": 3.821}, "sites": [["Ti", "1a", 0, 0, 0], ["Rh", "3c", 0, 0.5, 0.5]], "relaxed_in": "r²SCAN", "starting_structure": "a measured one from the Crystallography Open Database"}, "notes_on_the_results": {"notes": ["Sound, from the elastic constants by the DFT code's r²SCAN: in a polycrystal 6.43 km/s lengthwise and 3.63 in shear, from a bulk modulus of 253 GPa, a shear modulus of 140 GPa and a density of 10.62 g/cm³. Its acoustic impedance is 68.3 MRayl.", "The three waves' speeds in km/s are 5.98, 4.12 and 4.12 along a. Over all directions they range from 2.99 to 6.82.", "Debye temperature: 495 K, from a mean speed of 4.00 km/s, which is over the single crystal's directions and weights the slowest waves most.", "Cahill's model gives 1.11 W/(m K) at 300 K for the conductivity that its lattice would have as a glass, which is roughly the least that it could have.", "In r²SCAN it is a metal, whose electrons carry and scatter heat, so Slack's estimate is left out."]}, "run_times": {"this_calculation": ["r²SCAN relaxation in a fixed cell for the elastic constants, 2 runs (4 atoms, 19×19×19 k-mesh, 1 step): 12 to 13 s each on 16 vCPUs (AMD EPYC)."]}}